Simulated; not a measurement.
{"formula": "Sr3Bi2Se6", "space_group": "R-3m", "property": "relaxed structure and formation energy", "method": {"name": "r²SCAN+rVV10", "program": "dft", "known_error": "On layered crystals in our tests, it missed measured formation enthalpies by 0.08 eV per atom and volumes by 1.9% on average. Its competing phases and elements may have used one too. Put on one zero, their energies agreed within 0.13 meV per atom in nine of ten, but about one magnetic run in fifty ended in another state."}, "notes": ["A learned potential took the relaxation's first steps, and DFT finished it. No distortion of lower symmetry was looked for, except any that an order of spins or orbitals brings, so the crystal may be unstable against one.", "The values with spin–orbit coupling rest on a further run, with no atom moved. All the others leave it out. In our tests on four compounds of Pb, formation energies lay 0.12 eV per atom below measured enthalpies on average without the coupling, and 0.03 below with it.", "The hull is built from a list of measured and predicted phases of these elements, in the same method. Most of those were relaxed by a learned potential and then loosely by DFT, which in a few left the potential's cell as it was.", "Without spin–orbit coupling, which lowers free atoms of Tl, Pb, Bi and Po, the cohesive energy is too high.", "A label such as Sr1 counts that element's sites, in the structure's order.", "The formation energy is relative to fcc Sr (ferromagnetic in r²SCAN+rVV10, unlike the real metal; the moments lower that metal by about 8 meV per Sr atom), rhombohedral Bi and trigonal Se.", "Our list of phases has no other structure of this formula, so none was compared.", "Its two gaps alone don't show whether spin–orbit coupling has inverted the bands.", "Without spin–orbit coupling, the gap in r²SCAN+rVV10 of a compound of Pb, Bi or Po can be far wider than the real one, as it is in PbTe and Bi₂Te₃.", "With spin–orbit coupling a gap in r²SCAN+rVV10 is usually too narrow, unless the bands are inverted, so it needn't be nearer the real one than the gap without."], "structure": {"cell": {"a": 4.297, "c": 61.436}, "sites": [["Sr", "3a", 0, 0, 0], ["Sr", "6c", 0, 0, 0.2734], ["Bi", "6c", 0, 0, 0.4541], ["Se", "6c", 0, 0, 0.0896], ["Se", "6c", 0, 0, 0.1888], ["Se", "6c", 0, 0, 0.3633]], "relaxed_in": "r²SCAN+rVV10", "before_relaxation": {"source": "a calculated one, made by putting other elements into a structure from the Materials Project or the Crystallography Open Database and relaxing it with the learned potential PET-OMat", "space_group": "R-3m", "cell": {"a": 4.341, "c": 62.771}, "sites": [["Sr", "3a", 0, 0, 0], ["Sr", "6c", 0, 0, 0.2742], ["Bi", "6c", 0, 0, 0.4523], ["Se", "6c", 0, 0, 0.0884], ["Se", "6c", 0, 0, 0.1909], ["Se", "6c", 0, 0, 0.3628]]}}, "values": {"formation_energy_eV_per_atom": -1.474, "energy_above_hull_meV_per_atom": 32, "cohesive_energy_eV_per_atom": 3.94, "band_gap_eV": 0.96, "gap_is_direct": true, "least_direct_gap_eV": 0.96, "density_g_per_cm3": 5.85, "volume_Å3_per_atom": 29.77, "magnetic_order": "none", "formation_energy_with_spin_orbit_eV_per_atom": -1.425, "band_gap_with_spin_orbit_eV": 0.39, "least_direct_gap_with_spin_orbit_eV": 0.39, "dimensions_of_bonding": 2, "is_polar": false, "nearest_neighbours_Å": {"Bi–Se": 2.88, "Sr–Se": 3.08}, "neighbours": {"Sr1": "6 Se at 3.09 Å [SrSe₆ octahedron]", "Sr2": "6 Se (3 at 3.08 and 3 at 3.09 Å) [SrSe₆ octahedron]", "Bi": "6 Se (3 at 2.88 and 3 at 3.13 Å) [BiSe₆ octahedron, angles 87 to 97°]", "Se1": "3 Sr at 3.08 Å and 3 Bi at 3.13 Å", "Se2": "3 Bi at 2.88 Å", "Se3": "6 Sr at 3.09 Å"}, "lowest_mixture_of_other_formulas": [{"formula": "Sr4Bi6Se13", "space_group": "P2_1/m", "share_of_atoms": 0.697, "formation_energy_eV_per_atom": -1.122, "structure_is_from": "the Materials Project"}, {"formula": "SrSe", "space_group": "Fm-3m", "share_of_atoms": 0.303, "formation_energy_eV_per_atom": -2.388, "structure_is_from": "the Materials Project"}], "energy_above_that_mixture_meV_per_atom": 32}, "notes_on_the_results": {"notes": ["Through its 6 Se, Sr1 shares edges with 12 Sr, and corners with 6 Sr (Sr–Se–Sr 180°). Through its 6 Se, Sr2 shares edges with 9 Sr and 3 Bi, and corners with 3 Sr (Sr–Se–Sr 180°) and 3 Bi. Through its 6 Se, Bi shares edges with 3 Sr and 6 Bi, and corners with 3 Sr.", "The strongest bonds, judged by their lengths, form layers, and the shortest contact between those is Se–Se at 3.68 Å.", "No moments survive from a start with parallel spins.", "The band gap is direct, at Γ."]}, "run_times": {"relaxation_and_ground_state": ["The learned potential PET-MAD, first guess at the structure, which DFT may not use (11 atoms): 13 s on 4 vCPUs (AMD EPYC).", "r²SCAN+rVV10 single point, 2 runs (11 atoms, 49 k-points): 5 s and 12 s (spin-polarised) on 4 vCPUs (Intel Xeon).", "r²SCAN+rVV10 relaxation, 3 runs (11 atoms): from 6 s (49 k-points, 7 steps) to 9 s (169 k-points, 2 steps) on 16 vCPUs, summing to 24 s.", "r²SCAN+rVV10 single point with band energies (11 atoms, 100 k-points, bands at 48 k-points): 9 s on 16 vCPUs (AMD EPYC).", "r²SCAN+rVV10 single point with band energies (11 atoms, 100 k-points, bands at 3 k-points): 5 s on 4 vCPUs (AMD EPYC 9R45).", "r²SCAN+rVV10+SOC single point with band energies, 2 runs (11 atoms, 49 k-points): 9 s (with a search for the band edges over many further k-points) and 17 s (bands at 7 k-points) on 16 vCPUs.", "Together these used 18 vCPU-minutes."]}}